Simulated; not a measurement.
{"formula": "Mg2Cd3TeS4", "space_group": "I-4m2", "property": "point defect", "of": {"defect": "interstitial H"}, "method": {"name": "HSE06 supercell at one k-point, with the atoms held where r²SCAN+rVV10 left them after a search in PBEsol, and corrected for its size", "program": "VASP 6.6.1, with our DFT code for the band gap and the permittivities, and pydefect 0.10.1 for the correction", "known_error": "Hydrogen's levels were 0.09 eV from measured ones on average in eight semiconductors."}, "notes": ["Charges from +1 to −1 were calculated, in a supercell of 90 atoms whose images lie 12.6 Å apart. There, at one mean-value k-point, away from Γ, VASP relaxed 13 defect structures with PBEsol, and then, with r²SCAN+rVV10, the best at each charge that the defect held. A relaxation stops, often at its first step in the second functional, once it is predicted to gain under 4 meV more in the first or 8 meV in the second, and that gain is counted. One that runs out of steps may have up to 50 meV left. The size correction (after Kumagai and Oba) uses a static permittivity of 8.2 to 8.3 by axis.", "Only its likeliest places were calculated, so a lower one may have been missed. Only the nearest neighbours are listed, so longer bonds may be left out.", "The remaining notes are on the crystal's structure and ground state.", "The gap in r²SCAN+rVV10 is typically 20 to 30% too narrow, by our tests."], "structure": {"cell": {"a": 4.211, "c": 28.906}, "sites": [["Mg", "4e", 0, 0, 0.4066], ["Cd", "2a", 0, 0, 0], ["Cd", "4e", 0, 0, 0.1875], ["Te", "2c", 0, 0.5, 0.25], ["S", "4f", 0, 0.5, 0.0495], ["S", "4f", 0, 0.5, 0.6375]], "relaxed_in": "r²SCAN+rVV10", "starting_structure": "a calculated one, made by putting other elements into a structure from the Materials Project or the Crystallography Open Database and relaxing it with the learned potential PET-OMat"}, "values": {"host_band_gap_eV": 1.77, "stable_charges": [1, -1], "transition_levels": [{"charges": "+1/-1", "above_valence_band_eV": 1.23, "below_conduction_band_eV": 0.54}]}, "ground_state": {"method": "r²SCAN+rVV10", "program": "our DFT code", "energy_above_hull_meV_per_atom": 51, "magnetic_order": "none"}, "notes_on_the_results": {"notes": ["VASP then ran HSE06 on three of the defect's structures and on the perfect cell, with the atoms held. Those are the states that were stable in r²SCAN or might become so, and the hybrid hasn't tested any other charge. The valence-band top is the perfect cell's highest level, moved by r²SCAN's step from its k-point to the true top, and the gap of 1.8 eV is HSE06's by our DFT code. These values leave out spin–orbit coupling, which narrows the ground state's gap by 0.09 eV.", "As the Fermi level rises through the gap, the defect's charge goes from +1 to −1. (+1/−1) lies 1.23 eV above the valence-band top and 0.54 eV below the conduction-band bottom. It takes more than one electron at once (negative U), and there the charge 0 lies 0.50 eV higher by a hydrogen-like estimate.", "Counting from the valence-band top, the study from r²SCAN+rVV10's energies, in the same gap, has (+1/−1) at 1.08 eV.", "At a charge of +1, it has 1 S at 1.34 Å, and one Cd atom has moved 1.1 Å away from it. At a charge of −1, it has 2 Cd at 2.10 Å and 2 Mg at 2.24 to 2.34 Å."]}, "run_times": {"this_property": ["Our DFT code, r²SCAN single point, 2 runs (10 atoms): 8 s (49 k-points) and 33 s (243 k-points) on 4 vCPUs (Intel Xeon).", "Our DFT code, r²SCAN single point with band energies, 2 runs (10 atoms, 49 k-points): 5 s (bands at 8 k-points) and 15 s (bands at 34 k-points) on 4 vCPUs (AMD EPYC).", "Our DFT code, HSE06 single point with band energies (10 atoms, 81 k-points, bands at 1 k-point): 97 s on 16 vCPUs (AMD EPYC).", "Our DFT code, r²SCAN single point with band energies (10 atoms, 81 k-points, bands at 4 k-points): 11 s on 4 vCPUs (AMD EPYC).", "Our DFT code, r²SCAN DFPT Γ-point phonons, permittivity and Born charges with their ground state (10 atoms, 81 k-points, 200-point k-mesh for the density and further k-points of its own for the field's response): 67 s on 16 vCPUs (AMD EPYC).", "pydefect, finite-size charge corrections, 15 runs: 2 to 3 s each on 4 vCPUs (AMD EPYC), summing to 36 s.", "Its runs, timed or not, include those on the perfect crystal, and the semilocal search for the defect's structures."]}}